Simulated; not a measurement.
{"material": "amorphous Hf₅₅Al₂₅Si₁₃Ti₇ oxide", "family": "amorphous high-κ oxides", "design": {"base": "Hf", "second": "Al", "second_percent": 25, "third": "Si", "third_percent": 13, "fourth": "Ti", "fourth_percent": 7, "nitrogen": 0}, "nominal_atomic_percent": {"Al": 8.7, "Hf": 19.13, "O": 65.22, "Si": 4.52, "Ti": 2.43}, "method": "One cell of this glass, which learned potentials quenched from the melt and DFT then relaxed. One cell's values scatter about the glass's. Springs kept the hot anions from pairing. So fast a quench leaves more disorder than a real glass has, and the composition may really crystallise or unmix. VASP then calculated the cells in r²SCAN+rVV10 at one k-point, without spin. A cell counts as relaxed if no force is over 0.15 eV/Å. A learned potential proposes how the ions follow a strain or a field, and directions in which it slides are pinned. That can leave one cell's modulus a fifth too high. The moduli are Voigt's averages, an upper bound. Neighbours are counted within 1.32 times the cation's usual distance to its three nearest anions, and their means are over the cations. The mean bond length averages each kind of bond's median. The formation energy is from the elements' crystals and molecules, whose runs had their own cutoff and k-meshes, with no correction. The electrons' responses are plain r²SCAN's. The spectrum is of independent electrons on a finer mesh, with the empty bands raised by HSE06's shift. Tauc's line is fitted where α is 30,000 to 200,000 per cm, and no gap is given where it ends well below the cells' lowest transitions. The index is at 633 nm, from ε∞ in a finite field, with that spectrum's dispersion.", "check_against_measurements": {"summary": "Against measurements on dense films and bulk glasses of oxides and oxynitrides, this method's mean error, and its root-mean-square error in a change, were: density 1% low and 5% (45 cases); Young's modulus 18% low and 21% (29 cases); index 1% high and 3% (34 cases); dielectric constant κ 3% low and 37% (76 cases); Tauc gap 13% low and 23% (31 cases, and 1 with no value). Over amorphous materials of all sorts, they were 1% high and 2% for 50 bond lengths, and 1% high and 13% for 53 coordination numbers. No formation energy or thermal conductivity was compared.", "properties": {"density": {"bar": "met", "least_change_taken_as_resolved": "12%"}, "Young's modulus": {"bar": "missed, with an error in a change of 21% (23% among films), against a bar of 11% and 64% for predicting no change", "least_change_taken_as_resolved": "26%"}, "refractive index": {"bar": "missed, with an error in a change of 4.1% among films, against a bar of 3.5% and 19% for predicting no change", "least_change_taken_as_resolved": "7%"}, "dielectric constant κ": {"bar": "missed, with an error in a change of 37% (45% among films), against a bar of 15% and 90% for predicting no change", "least_change_taken_as_resolved": "57%"}, "Tauc gap": {"bar": "missed, with an error in a change of 23%, against a bar of 9% and 39% for predicting no change", "least_change_taken_as_resolved": "26%"}, "mean bond length": {"bar": "missed, with an error in a change of 2.7% among films, against a bar of 2% and 22% for predicting no change", "least_change_taken_as_resolved": "4%"}, "mean coordination number": {"bar": "missed, with an error in a change of 13% (15% among films), against a bar of 10% and 69% for predicting no change", "least_change_taken_as_resolved": "17%"}}}, "atoms_in_the_cell": {"Al": 8, "Hf": 19, "O": 64, "Si": 4, "Ti": 3}, "density_g_per_cm3": 6.987, "youngs_modulus_gpa": 120.541, "mean_coordination": 5.559, "mean_bond_length_angstrom": 1.986, "formation_energy_ev_per_atom": -3.481, "static_dielectric_constant": 16.274, "refractive_index": 1.979, "bulk_modulus_gpa": 110.127, "shear_modulus_gpa": 45.743, "electronic_dielectric_constant": 3.809, "hse06_gap_between_levels_at_gamma_ev": 4.62, "failures": [], "structure_from_the_learned_potential": {"cubic_cell_side_angstrom": 10.543, "positions_angstrom": {"Al": [[8.713, 0.462, 6.917], [6.445, 1.686, 0.437], [6.678, 6.901, 3.059], [3.68, 0.284, 4.738], [2.13, 9.303, 7.296], [4.366, 5.292, 2.59], [7.359, 3.391, 7.624], [5.919, 1.648, 3.704]], "Hf": [[9.862, 4.395, 9.536], [1.616, 1.797, 9.298], [5.196, 4.45, 5.855], [4.037, 7.633, 5.488], [10.073, 2.257, 1.547], [1.559, 4.39, 7.218], [6.788, 8.908, 9.487], [0.522, 7.557, 5.09], [0.492, 4.416, 4.17], [6.687, 5.19, 10.43], [1.169, 10.233, 2.943], [8.408, 2.402, 4.764], [3.584, 8.326, 2.21], [4.299, 6.968, 8.616], [2.233, 4.974, 0.537], [3.422, 1.92, 2.168], [9.781, 6.017, 1.73], [8.875, 9.019, 2.285], [4.021, 10.309, 9.836]], "O": [[7.991, 3.763, 9.159], [1.007, 4.735, 2.281], [5.553, 0.084, 4.576], [1.853, 9.06, 1.308], [8.274, 1.615, 0.417], [3.657, 1.565, 8.663], [1.478, 0.774, 7.378], [5.835, 8.353, 5.715], [1.21, 2.981, 5.669], [7.885, 8.197, 8.063], [7.207, 5.963, 4.438], [9.945, 1.047, 5.72], [2.91, 1.126, 0.381], [1.389, 1.694, 2.415], [5.672, 3.037, 7.435], [7.26, 4.923, 6.73], [4.917, 6.243, 6.768], [5.752, 3.132, 10.256], [9.193, 6.819, 6.193], [3.319, 10.28, 3.019], [8.025, 7.079, 1.91], [10.458, 8.254, 9.152], [9.225, 4.337, 5.293], [8.571, 6.125, 9.6], [10.309, 8.96, 3.786], [4.94, 5.126, 9.291], [2.642, 6.774, 9.852], [1.774, 0.55, 4.791], [5.986, 5.466, 1.842], [0.593, 8.794, 6.573], [2.297, 9.459, 9.116], [6.031, 0.341, 9.92], [3.203, 6.354, 1.739], [10.285, 7.924, 1.261], [7.657, 1.204, 3.452], [0.709, 3.207, 0.183], [2.879, 7.565, 7.216], [0.487, 5.92, 0.081], [10.086, 6.198, 3.721], [4.067, 1.96, 4.125], [4.628, 9.061, 0.743], [8.305, 9.585, 0.322], [8.547, 0.155, 8.604], [4.979, 7.427, 3.375], [3.517, 4.031, 6.995], [8.055, 2.091, 6.776], [2.574, 3.844, 9.305], [3.454, 9.646, 6.043], [1.337, 5.619, 5.588], [3.573, 3.86, 1.741], [9.918, 0.244, 2.101], [4.971, 8.911, 8.56], [5.5, 1.617, 1.939], [0.011, 0.784, 10.195], [6.119, 7.107, 9.996], [0.331, 3.039, 8.207], [7.837, 10.029, 5.847], [6.458, 3.111, 4.682], [0.109, 5.587, 8.064], [7.272, 8.758, 3.567], [4.173, 5.11, 4.313], [9.824, 2.924, 3.396], [8.965, 4.273, 1.002], [2.348, 7.949, 4.145]], "Si": [[6.667, 9.463, 4.95], [0.973, 1.355, 5.943], [8.246, 5.625, 5.607], [8.994, 0.362, 10.122]], "Ti": [[4.435, 3.267, 8.765], [9.335, 7.155, 8.203], [1.174, 7.98, 10.367]]}}, "structure_relaxed_by_dft": {"cubic_cell_side_angstrom": 10.512, "positions_angstrom": {"Al": [[8.702, 0.437, 6.894], [6.434, 1.688, 0.437], [6.659, 6.878, 3.043], [3.678, 0.271, 4.736], [2.125, 9.244, 7.263], [4.339, 5.297, 2.591], [7.34, 3.36, 7.6], [5.912, 1.625, 3.695]], "Hf": [[9.832, 4.387, 9.499], [1.611, 1.786, 9.271], [5.19, 4.406, 5.826], [4.015, 7.54, 5.445], [10.052, 2.254, 1.547], [1.553, 4.399, 7.194], [6.74, 8.879, 9.501], [0.495, 7.543, 5.072], [0.492, 4.414, 4.155], [6.676, 5.154, 10.41], [1.171, 10.189, 2.94], [8.403, 2.371, 4.743], [3.599, 8.322, 2.176], [4.293, 6.939, 8.586], [2.228, 4.965, 0.533], [3.416, 1.912, 2.174], [9.743, 6.013, 1.721], [8.831, 9.018, 2.3], [4.014, 10.293, 9.777]], "O": [[7.964, 3.751, 9.128], [0.996, 4.737, 2.264], [5.536, 0.067, 4.563], [1.87, 9.047, 1.29], [8.257, 1.611, 0.42], [3.658, 1.555, 8.636], [1.479, 0.796, 7.355], [5.796, 8.29, 5.703], [1.206, 2.985, 5.642], [7.838, 8.176, 8.059], [7.163, 5.932, 4.425], [9.922, 1.033, 5.685], [2.911, 1.131, 0.383], [1.392, 1.698, 2.413], [5.657, 3.01, 7.406], [7.229, 4.896, 6.716], [4.904, 6.19, 6.754], [5.74, 3.134, 10.241], [9.15, 6.805, 6.169], [3.327, 10.259, 3.003], [7.993, 7.071, 1.885], [10.401, 8.256, 9.152], [9.2, 4.315, 5.29], [8.543, 6.11, 9.56], [10.257, 8.956, 3.791], [4.916, 5.102, 9.269], [2.635, 6.759, 9.82], [1.785, 0.551, 4.771], [5.965, 5.448, 1.854], [0.561, 8.766, 6.579], [2.287, 9.452, 9.069], [6.021, 0.358, 9.878], [3.189, 6.353, 1.728], [10.266, 7.919, 1.287], [7.65, 1.162, 3.428], [0.704, 3.209, 0.173], [2.856, 7.505, 7.192], [0.484, 5.915, 0.074], [10.03, 6.183, 3.714], [4.068, 1.962, 4.138], [4.679, 9.043, 0.721], [8.275, 9.557, 0.338], [8.547, 0.147, 8.581], [4.968, 7.423, 3.348], [3.509, 4.0, 6.969], [8.037, 2.064, 6.754], [2.566, 3.836, 9.27], [3.434, 9.585, 6.017], [1.336, 5.622, 5.564], [3.557, 3.861, 1.755], [9.906, 0.242, 2.085], [4.953, 8.886, 8.524], [5.491, 1.606, 1.937], [0.03, 0.779, 10.176], [6.092, 7.061, 9.966], [0.328, 3.046, 8.176], [7.814, 9.977, 5.836], [6.453, 3.094, 4.652], [0.116, 5.596, 8.041], [7.241, 8.706, 3.569], [4.136, 5.182, 4.33], [9.804, 2.918, 3.39], [8.92, 4.271, 0.995], [2.308, 7.946, 4.108]], "Si": [[6.637, 9.407, 4.953], [0.979, 1.361, 5.916], [8.21, 5.599, 5.59], [8.981, 0.353, 10.099]], "Ti": [[4.417, 3.27, 8.732], [9.295, 7.158, 8.172], [1.158, 7.954, 10.344]]}}, "run_times": ["melt and quench on the learned potential PET-MAD-S 1.6 (with VASP's single points, to correct its pressure), 6 runs (98 to 103 atoms): 6,176 to 6,814 s each on 4 vCPUs (AMD EPYC).", "r²SCAN+rVV10 relaxation in VASP, 6 runs (98 to 103 atoms): 300 to 1,279 s each on 16 vCPUs (AMD EPYC, Intel Xeon).", "r²SCAN response to a field in VASP, 4 runs (98 to 103 atoms): 1,317 to 3,556 s each on 16 vCPUs (AMD EPYC).", "r²SCAN+rVV10 force constants in VASP, 4 runs (98 to 103 atoms): 491 to 1,099 s each on 16 vCPUs (AMD EPYC, Intel Xeon).", "r²SCAN+rVV10 elastic constants in VASP, 6 runs (98 to 103 atoms): 1,276 to 3,622 s each on 16 vCPUs (AMD EPYC, Intel Xeon).", "HSE06 levels in VASP, 4 runs (98 to 103 atoms): 130 to 322 s each on 16 vCPUs (AMD EPYC, Intel Xeon).", "r²SCAN optical spectrum in VASP, 4 runs (98 to 103 atoms): 490 to 988 s each on 16 vCPUs (AMD EPYC, Intel Xeon)."]}